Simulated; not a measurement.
{"formula": "Rh2Zn5Ga", "space_group": "Pbam", "property": "relaxed structure and formation energy", "method": {"name": "r²SCAN", "program": "dft", "known_error": "On alloys and other crystals with few anions or none in our tests, it missed measured formation enthalpies by 0.05 eV per atom and volumes by 1.5% on average. Its competing phases and elements may have used any of our builds. Put on one zero, their energies agreed within 0.13 meV per atom in nine of ten, but about one magnetic run in fifty ended in another state."}, "notes": ["A learned potential took the relaxation's first steps, and DFT finished it. No distortion of lower symmetry was looked for, except any that an order of spins or orbitals brings, so the crystal may be unstable against one.", "The hull is built from a list of measured and predicted phases of these elements, in the same method. Most of those were relaxed by a learned potential and then loosely by DFT, which in a few left the potential's cell as it was.", "In our tests the cohesive energies of 22 transition metals missed by 0.4 eV per atom on average, and a compound carries its elements' errors in proportion.", "The states at the Fermi level are averaged over about 0.1 eV.", "A label such as Zn1 counts that element's sites, in the structure's order.", "The formation energy is relative to fcc Rh, hcp Zn and α-Ga.", "Our list of phases has no other structure of this formula, so none was compared."], "values": {"formation_energy_eV_per_atom": -0.363, "energy_above_hull_meV_per_atom": 43, "cohesive_energy_eV_per_atom": 3.0, "band_gap_eV": 0.0, "states_at_fermi_level_per_eV_per_atom": 0.37, "unenhanced_sommerfeld_coefficient_mJ_per_K2_per_mol_of_atoms": 0.87, "density_g_per_cm3": 9.17, "volume_Å3_per_atom": 13.63, "magnetic_order": "none", "dimensions_of_bonding": 3, "is_polar": false, "nearest_neighbours_Å": {"Rh–Ga": 2.51, "Zn–Zn": 2.61}, "neighbours": {"Rh": "2 Ga at 2.51 Å and 10 Zn at 2.66 to 2.79 Å [cuboctahedron]", "Zn1": "6 Zn (2 at 2.63 and 4 at 2.67 Å), 2 Ga at 2.66 Å and 4 Rh at 2.73 Å [cuboctahedron]", "Zn2": "6 Zn (2 at 2.61, 2 at 2.64 and 2 at 2.67 Å), 4 Rh (1 at 2.66, 1 at 2.67 and 2 at 2.69 Å) and 2 Ga at 2.87 Å [cuboctahedron]", "Zn3": "7 Zn at 2.61 to 2.67 Å, 1 Ga at 2.70 Å and 4 Rh (2 at 2.76 and 2 at 2.79 Å) [cuboctahedron]", "Ga": "4 Rh at 2.51 Å and 8 Zn (2 at 2.66, 2 at 2.70 and 4 at 2.87 Å) [cuboctahedron]"}, "shortest_distances_of_other_pairs_Å": {"Rh–Rh": 3.23, "Ga–Ga": 3.85}, "lowest_mixture_of_other_formulas": [{"formula": "RhZn3", "space_group": "I4/mmm", "share_of_atoms": 0.54, "formation_energy_eV_per_atom": -0.386, "structure_is_from": "Alexandria"}, {"formula": "Rh2Zn11", "space_group": "I-43m", "share_of_atoms": 0.26, "formation_energy_eV_per_atom": -0.275, "structure_is_from": "the Materials Project"}, {"formula": "Rh3Ga5", "space_group": "P-1", "share_of_atoms": 0.2, "formation_energy_eV_per_atom": -0.633, "structure_is_from": "the Materials Project"}], "energy_above_that_mixture_meV_per_atom": 43}, "structure": {"cell": {"a": 5.329, "b": 10.631, "c": 3.85}, "sites": [["Rh", "4g", 0.2103, 0.3907, 0], ["Zn", "2b", 0, 0, 0.5], ["Zn", "4g", 0.2119, 0.138, 0], ["Zn", "4h", 0.0386, 0.7533, 0.5], ["Ga", "2d", 0, 0.5, 0.5]], "relaxed_in": "r²SCAN", "before_relaxation": {"source": "a calculated one from the Alexandria database", "space_group": "Pbam", "cell": {"a": 5.399, "b": 10.781, "c": 3.893}, "sites": [["Rh", "4g", 0.208, 0.3902, 0], ["Zn", "2b", 0, 0, 0.5], ["Zn", "4g", 0.2095, 0.1377, 0], ["Zn", "4h", 0.0413, 0.7533, 0.5], ["Ga", "2d", 0, 0.5, 0.5]]}}, "notes_on_the_results": {"notes": ["No lower state came from starting with parallel or opposed spins."]}, "run_times": {"relaxation_and_ground_state": ["The learned potential PET-MAD, first guess at the structure, which DFT may not use (16 atoms): 11 s on 4 vCPUs (Intel Xeon).", "r²SCAN single point, 3 runs (16 atoms): from 19 s (140 k-points, light settings) to 28 s (48 k-points, spin-polarised) on 4 vCPUs (Intel Xeon), summing to 66 s.", "r²SCAN single point, 9 runs: from 5 s to 29 s (both of those: 16 atoms, 140 k-points, spin-polarised, light settings) on 16 vCPUs, summing to 2.6 min.", "r²SCAN relaxation, 2 runs (16 atoms): 11 s (420 k-points, 5 steps) and 30 s (180 k-points, 8 steps) on 16 vCPUs.", "r²SCAN single point with band energies (16 atoms, 216 k-points, bands at 202 k-points): 22 s on 16 vCPUs (Intel Xeon).", "Together these used 64 vCPU-minutes."]}}